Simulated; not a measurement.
{"formula": "BaSr2Ag2Sn2", "space_group": "R-3m", "property": "Mössbauer parameters", "of": {"nucleus": "119Sn"}, "method": {"name": "r²SCAN", "program": "dft", "known_error": "In our tests its isomer shifts missed 27 measured ones by 0.12 mm/s on average, and its splittings were typically a quarter off, and too large for tin(II)."}, "notes": ["The parameters are for atoms at rest. Velocities are for the γ ray of 23.87 keV. The splitting has the sign of eQVzz, for the excited level's tabulated quadrupole moment Q of −132 mb (Stone, IAEA, INDC(NDS)-0833, 2021).", "The isomer shift is against CaSnO₃ or SnO₂, from the density at the nucleus by a straight line that is fitted to the measured shifts of 27 sites. How well it ranks similar crystals hasn't been tested.", "Spin–orbit coupling is left out, which can move the gradients at and beside Sn. In our tests it moved some heavy elements' by next to nothing, and Bi's in Bi₂Se₃ by over half."], "caution": "The crystal's structure or ground state is in some doubt; see the notes after the results.", "values": {"sites": {"Sn": {"isomer_shift_mm_per_s": 1.84, "quadrupole_splitting_mm_per_s": -0.01, "Vzz_1e21_V_per_m2": 0.129, "asymmetry": 0, "Vzz_axis": "along c"}}}, "structure": {"cell": {"a": 5.058, "c": 30.967}, "sites": [["Ba", "3a", 0, 0, 0], ["Sr", "6c", 0, 0, 0.1268], ["Ag", "6c", 0, 0, 0.408], ["Sn", "6c", 0, 0, 0.254]], "relaxed_in": "r²SCAN", "starting_structure": "a calculated one from the Alexandria database"}, "ground_state": {"method": "r²SCAN", "program": "dft", "energy_above_hull_meV_per_atom": 45, "magnetic_order": "none"}, "notes_on_the_results": {"notes": ["By Löwdin's projections, Sn's valence shell holds 1.39 s and 3.41 p electrons, of which the p orbital along the axis of Vzz holds 1.16 electrons, and the two across it 1.12 each on average. These counts move charge from anions to cations, so they compare only between sites with like neighbours, and to about 0.03 electron. In our tests an imbalance of under 0.2 electron followed the gradient poorly. In a few test crystals an s electron was worth about +3.6 mm/s of shift, and a p electron −0.4.", "The remaining notes are on the crystal's structure and ground state.", "The ground state's bands, in r²SCAN, touch or overlap only slightly, and that functional can close a real gap."]}, "run_times": {"this_property": ["r²SCAN single point with electric field gradients, 2 runs (7 atoms): 13 s (1,024 k-points) and 19 s (2,048 k-points) on 16 vCPUs (AMD EPYC).", "r²SCAN single point (7 atoms, 400 k-points): 20 s on 4 vCPUs (Intel Xeon).", "Together these used 9.9 vCPU-minutes."]}}